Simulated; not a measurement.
{"formula": "EuBrF", "space_group": "P4/nmm", "property": "relaxed structure and formation energy", "method": {"name": "r²SCAN", "program": "dft", "known_error": "On oxides and halides in our tests, it missed measured formation enthalpies by 0.07 eV per atom and volumes by 1% on average. Its competing phases and elements may have used any of our builds. Put on one zero, their energies agreed within 0.13 meV per atom in nine of ten, but about one magnetic run in fifty ended in another state."}, "notes": ["A learned potential took the relaxation's first steps, and DFT finished it. No distortion of lower symmetry was looked for, except any that an order of spins or orbitals brings, so the crystal may be unstable against one.", "The hull is built from a list of measured and predicted phases of these elements, in the same method. Most of those were relaxed by a learned potential and then loosely by DFT, which in a few left the potential's cell as it was.", "Our list of phases has no other structure of this formula, so none was compared.", "r²SCAN can make the volume of a compound of divalent Eu 5% too small.", "r²SCAN can choose the wrong magnetic order, or give one to a crystal that really has none."], "caution": "Some of these results are doubtful; see the notes after them.", "structure": {"origin_choice": 2, "cell": {"a": 4.186, "c": 7.367}, "sites": [["Eu", "2c", 0.25, 0.25, 0.189], ["Br", "2c", 0.25, 0.25, 0.649], ["F", "2a", 0.75, 0.25, 0]], "relaxed_in": "r²SCAN", "before_relaxation": {"source": "a calculated one from the Alexandria database", "space_group": "P4/nmm", "origin_choice": 2, "cell": {"a": 4.204, "c": 7.512}, "sites": [["Eu", "2c", 0.25, 0.25, 0.1893], ["Br", "2c", 0.25, 0.25, 0.6477], ["F", "2a", 0.75, 0.25, 0]]}}, "values": {"formation_energy_eV_per_atom": -3.282, "energy_above_hull_meV_per_atom": 0, "cohesive_energy_eV_per_atom": 4.75, "band_gap_eV": 1.24, "gap_is_direct": false, "least_direct_gap_eV": 1.27, "density_g_per_cm3": 6.45, "volume_Å3_per_atom": 21.52, "magnetic_order": "ferromagnetic", "kind_of_order_is_decided_in_this_method": false, "net_moment_μB_per_formula_unit": 7.0, "dimensions_of_bonding": 3, "is_polar": false, "nearest_neighbours_Å": {"Eu–F": 2.51, "Eu–Br": 3.19}, "neighbours": {"Eu": "4 F at 2.51 Å and 5 Br (4 at 3.19 and 1 at 3.39 Å) [1 more Br at 3.98 Å]", "Br": "5 Eu (4 at 3.19 and 1 at 3.39 Å)", "F": "4 Eu at 2.51 Å"}, "lowest_mixture_of_other_formulas": [{"formula": "Eu7Br2F12", "space_group": "P-6", "share_of_atoms": 0.583, "formation_energy_eV_per_atom": -3.865, "structure_is_by_analogy": true}, {"formula": "EuBr2", "space_group": "P4/n", "share_of_atoms": 0.417, "formation_energy_eV_per_atom": -2.324, "structure_is_from": "the Materials Project"}], "energy_above_that_mixture_meV_per_atom": -60}, "notes_on_the_results": {"notes": ["Another state ties with parallel spins, which are shown by convention.", "The lowest orders that were compared lie within 1 meV per magnetic atom of each other, so in this method the crystal would order only below about 10 K, if at all, unless other pairs of spins couple more strongly.", "Through its 5 Br and 4 F, Eu shares faces with 4 Eu, edges with 8 Eu, and corners with 4 Eu.", "The formation energy is relative to distorted bcc Eu (antiferromagnetic in r²SCAN), solid Br₂ and F₂ molecules.", "The relaxed crystal is itself among the listed phases, one built by analogy with a form of SrBrF.", "The magnetic order is undecided, since the lowest states are too close to rank with confidence.", "The gap depends on the order: in r²SCAN and on the same k-points, another state, with opposed spins and no net moment, has a gap that is 0.15 eV wider.", "The band gap is indirect, from A to Γ. Both edges of the gap belong to the majority spin. The least direct gap within one spin lies at Γ. r²SCAN puts europium's filled 4f states too high, so the real gap may be much wider than r²SCAN's."]}, "run_times": {"relaxation_and_ground_state": ["The learned potential PET-OMat, first guess at the structure, which DFT may not use (6 atoms): 9 s on 4 vCPUs (AMD EPYC).", "r²SCAN single point, 12 runs (spin-polarised): from 8 s (6 atoms, 64 k-points, light settings) to 25 s (12 atoms, 196 k-points) on 4 vCPUs (Intel Xeon), summing to 2.7 min.", "r²SCAN relaxation (6 atoms, 64 k-points, spin-polarised, 6 steps): 15 s on 4 vCPUs (Intel Xeon).", "r²SCAN single point with band energies, 2 runs (6 atoms, 392 k-points, spin-polarised): 19 s (bands at 16 k-points) and 21 s (bands at 64 k-points) on 4 vCPUs (Intel Xeon).", "Together these used 15 vCPU-minutes."]}}